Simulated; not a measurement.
{"formula": "C12H12NaO12Sm", "space_group": "C222_1", "property": "electric field gradients and quadrupole couplings", "method": {"name": "r²SCAN+rVV10", "program": "our DFT code", "known_error": "In our tests on 74 crystals, 83 quadrupole couplings of various elements lay typically 10% from the measured ones, and within 25% four times in five, though small ones can be far off."}, "notes": ["The gradients are for atoms at rest. Vzz is the tensor's principal value of largest size. A coupling is the size of eQVzz/h, for the isotope's tabulated quadrupole moment Q (Stone, IAEA, INDC(NDS)-0833, 2021). A site's number counts its element's sites in the structure's order.", "Our tests had no ²H. Where water or a CH₃, NH₃ or NH₄ group turns, a measured coupling is an average, and can be far smaller.", "Any hyperfine field from the 4f moments of Sm is left out.", "The remaining notes are on the crystal's structure and ground state.", "Sm is calculated as trivalent, with its 4f electrons held in the core, so their moment and levels are left out. Its PAW file is pslibrary's, regenerated with an added f projector that was set by agreement with VASP.", "Sm's empty 4f level may really lie below the conduction band, and narrow the gap.", "The gap in r²SCAN+rVV10 is usually too narrow, unless a real 4f level lies inside it."], "caution": "Some of these results are doubtful; see the notes after them.", "values": {"sites": {"Na": {"Vzz_1e21_V_per_m2": -0.74, "asymmetry": 0.27, "Vzz_axis": "at 37° to its shortest bond (to O)", "isotope": "23Na", "quadrupole_coupling_size_MHz": 1.85, "highest_NQR_line_MHz": 0.935}, "Sm": {"Vzz_1e21_V_per_m2": null}, "H1": {"Vzz_1e21_V_per_m2": 4.06, "asymmetry": 0.12, "isotope": "2H", "quadrupole_coupling_size_MHz": 0.28, "highest_NQR_line_MHz": 0.219}, "H2": {"Vzz_1e21_V_per_m2": 3.82, "asymmetry": 0.13, "isotope": "2H", "quadrupole_coupling_size_MHz": 0.264, "highest_NQR_line_MHz": 0.206}, "H3": {"Vzz_1e21_V_per_m2": 2.38, "asymmetry": 0.2, "isotope": "2H", "quadrupole_coupling_size_MHz": 0.165, "highest_NQR_line_MHz": 0.132}, "H4": {"Vzz_1e21_V_per_m2": 2.49, "asymmetry": 0.07, "isotope": "2H", "quadrupole_coupling_size_MHz": 0.172, "highest_NQR_line_MHz": 0.132}, "H5": {"Vzz_1e21_V_per_m2": 2.91, "asymmetry": 0.06, "isotope": "2H", "quadrupole_coupling_size_MHz": 0.201, "highest_NQR_line_MHz": 0.153}, "H6": {"Vzz_1e21_V_per_m2": 2.87, "asymmetry": 0.06, "isotope": "2H", "quadrupole_coupling_size_MHz": 0.199, "highest_NQR_line_MHz": 0.152}, "C1": {"Vzz_1e21_V_per_m2": 3.98, "asymmetry": 0.42}, "C2": {"Vzz_1e21_V_per_m2": 2.58, "asymmetry": 0.54}, "C3": {"Vzz_1e21_V_per_m2": 2.5, "asymmetry": 0.56}, "C4": {"Vzz_1e21_V_per_m2": 3.92, "asymmetry": 0.44}, "C5": {"Vzz_1e21_V_per_m2": 3.66, "asymmetry": 0.36}, "C6": {"Vzz_1e21_V_per_m2": 4.11, "asymmetry": 0.34}, "C7": {"Vzz_1e21_V_per_m2": 3.42, "asymmetry": 0.09}, "C8": {"Vzz_1e21_V_per_m2": 3.22, "asymmetry": 0.12}, "O1": {"Vzz_1e21_V_per_m2": -14.7, "asymmetry": 0.84, "isotope": "17O", "quadrupole_coupling_size_MHz": 9.08, "highest_NQR_line_MHz": 2.47}, "O2": {"Vzz_1e21_V_per_m2": -12.9, "asymmetry": 0.4, "isotope": "17O", "quadrupole_coupling_size_MHz": 8.0, "highest_NQR_line_MHz": 2.33}, "O3": {"Vzz_1e21_V_per_m2": -15.5, "asymmetry": 0.93, "isotope": "17O", "quadrupole_coupling_size_MHz": 9.59, "highest_NQR_line_MHz": 2.56}, "O4": {"Vzz_1e21_V_per_m2": -12.4, "asymmetry": 0.64, "isotope": "17O", "quadrupole_coupling_size_MHz": 7.69, "highest_NQR_line_MHz": 2.16}, "O5": {"Vzz_1e21_V_per_m2": -11.5, "asymmetry": 0.71, "isotope": "17O", "quadrupole_coupling_size_MHz": 7.1, "highest_NQR_line_MHz": 1.97}, "O6": {"Vzz_1e21_V_per_m2": -12.3, "asymmetry": 0.74, "isotope": "17O", "quadrupole_coupling_size_MHz": 7.61, "highest_NQR_line_MHz": 2.1}}}, "structure": {"cell": {"a": 6.821, "b": 30.439, "c": 7.487}, "sites": [["Na", "4b", 0, 0.1398, 0.25], ["Sm", "4b", 0, 0.6946, 0.25], ["H", "8c", 0.1186, 0.1042, 0.5967], ["H", "8c", 0.1085, 0.0996, 0.9113], ["H", "8c", 0.1127, 0.3483, 0.3759], ["H", "8c", 0.2221, 0.2891, 0.2281], ["H", "8c", 0.1866, 0.0322, 0.7664], ["H", "8c", 0.1866, 0.0495, 0.2368], ["C", "4b", 0, 0.4139, 0.25], ["C", "4b", 0, 0.4629, 0.25], ["C", "4b", 0, 0.5541, 0.25], ["C", "4b", 0, 0.6028, 0.25], ["C", "8c", 0.0913, 0.2852, 0.3112], ["C", "8c", 0.1044, 0.2422, 0.4131], ["C", "8c", 0.1773, 0.4687, 0.7425], ["C", "8c", 0.1769, 0.4859, 0.2589], ["O", "8c", 0.009, 0.101, 0.5156], ["O", "8c", 0.0383, 0.2414, 0.5687], ["O", "8c", 0.0795, 0.3198, 0.4375], ["O", "8c", 0.1595, 0.3937, 0.2804], ["O", "8c", 0.1615, 0.3764, 0.7489], ["O", "8c", 0.1774, 0.2093, 0.3343]], "relaxed_in": "r²SCAN+rVV10", "starting_structure": "a measured one from the Crystallography Open Database"}, "ground_state": {"method": "r²SCAN+rVV10", "program": "our DFT code", "energy_above_hull_meV_per_atom": 138, "magnetic_order_without_4f_moments": "none"}, "notes_on_the_results": {"notes": ["In 10²¹ V/m², Vzz comes out as −7.1 (asymmetry 0.80) at Sm. That isn't given as a value, since the 4f electrons are frozen as a round shell, which leaves out their own gradient.", "Where the asymmetry is near 1, Vzz's sign and axis say little."]}, "run_times": {"this_property": ["Our DFT code, r²SCAN+rVV10 single point with electric field gradients (76 atoms, 48 k-points): 45 s on 16 vCPUs (AMD EPYC)."]}}